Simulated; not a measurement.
{"formula": "RbCdZrF7", "space_group": "Cmcm", "property": "band gap under pressure", "method": {"name": "r²SCAN, from cells of slightly less and more volume with the shape and atoms relaxed, at 0 K", "program": "dft", "known_error": "In our tests of r²SCAN on nine mostly stiff crystals without moments, the gap's dE/d ln V was on average 1.0 eV from the measured one and its dE/dP 7 meV per GPa, though a soft crystal's error per GPa can be many times that."}, "notes": ["The remaining notes are on the crystal's structure and ground state.", "The gap of a halide in r²SCAN is typically 25 to 35% too narrow, by our tests."], "caution": "Some of these results are doubtful; see the notes after them.", "structure": {"cell": {"a": 6.825, "b": 11.088, "c": 8.524}, "sites": [["Rb", "4a", 0, 0, 0], ["Cd", "4c", 0, 0.3082, 0.25], ["Zr", "4c", 0, 0.6939, 0.25], ["F", "4c", 0, 0.51, 0.25], ["F", "8f", 0, 0.2948, 0.5132], ["F", "8g", 0.1775, 0.8498, 0.25], ["F", "8g", 0.2047, 0.1419, 0.25]], "relaxed_in": "r²SCAN", "starting_structure": "a calculated one from the Materials Project"}, "values": {"gap_slope_with_pressure_meV_per_GPa": 69.0, "gap_slope_with_log_volume_eV": -4.22, "least_direct_gap_slope_with_log_volume_eV": -4.22, "hydrostatic_bulk_modulus_GPa": 61.2}, "ground_state": {"method": "r²SCAN", "program": "dft", "energy_above_hull_meV_per_atom": 2, "band_gap_eV": 6.13, "magnetic_order": "none"}, "notes_on_the_results": {"notes": ["With 2% less and more volume (steps of 0.02 in ln V), and the shape and atoms relaxed, the pressure changes by +1.29 and −1.16 GPa, which is a bulk modulus of 61.2 GPa. Each 1% of volume changes a by 0.22%, b by 0.50% and c by 0.28%.", "The r²SCAN gap changes by +81 meV when squeezed and by −88 meV when stretched, so dE/d ln V is −4.22 eV and dE/dP is 69.0 meV per GPa.", "The gap stays direct, so the least direct gap has nearly the same slope.", "Its elastic constants didn't settle whether the structure is mechanically stable, and these results are for it with its symmetry kept."]}, "run_times": {"this_property": ["r²SCAN relaxation in a fixed cell, 6 runs (20 atoms, 144 k-points): from 13 s (3 steps) to 24 s (4 steps) on 16 vCPUs, summing to 1.9 min.", "r²SCAN single point with band energies, 3 runs (20 atoms, bands at 36 k-points): from 7 s (36 k-points) to 11 s (45 k-points) on 16 vCPUs (AMD EPYC), summing to 26 s.", "Together these used 37 vCPU-minutes."]}}